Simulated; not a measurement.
{"formula": "Co(IO3)2", "space_group": "P2_1", "property": "orbital make-up of the electronic states", "method": {"name": "r²SCAN, with Löwdin's projections of the states", "program": "our DFT code", "known_error": "In our tests on 61 crystals, our DFT code and VASP agreed within 0.05 eV on a centre and 1 point on a share nine times in ten, but another choice of orbitals often changes a share by 10 to 60% of itself, and typically moves a centre by 0.1 eV, or by 0.3 for an early metal's d and 0.7 for a metal's p."}, "notes": ["Our DFT code projects the states on free atoms' orbitals, made orthogonal by Löwdin's method, and our own script averages over energy, so counts and shares are approximate.", "A shell's centre is the mean energy of the middle 80% of its filled states, over all its element's atoms, and its marks are the means around their 10% and 90% points. Its count includes its share of the bonds, so a formally empty shell has one too.", "What a shell has below the lowest energy that is counted, as in the 2s bands of N, O and F, is left out, so its count can be short.", "Energies are from the valence-band top, and states are counted down to −12 eV. A shell may have gaps between its marks, so its centre is a mean and needn't be a level. Weight in a distant band can pull a mark far out, and the centre too.", "The shares of the highest filled and the lowest empty state are means over any states that are degenerate with them. Those within 0.3 eV can differ, since a flatter band nearby can outweigh that state.", "The rest of the states lies in shells that aren't named, such as most elements' outer s, or in no orbital, as between the atoms. Most metals' empty p shells aren't projected on, so their neighbours' counts and shares take in part of that weight.", "These states are calculated without spin–orbit coupling, which would split I 5p.", "The remaining notes are on the crystal's structure and ground state.", "r²SCAN can choose the wrong magnetic order, or give one to a crystal that really has none."], "caution": "The crystal's structure or ground state is in some doubt; see the notes after the results.", "structure": {"cell": {"a": 5.505, "b": 5.097, "c": 9.442, "beta": 90.24}, "sites": [["Co", "2a", 0.2333, 0, 0.246], ["I", "2a", 0.2613, 0.4339, 0.5677], ["I", "2a", 0.2678, 0.9118, 0.9009], ["O", "2a", 0.0164, 0.7681, 0.376], ["O", "2a", 0.088, 0.7144, 0.7772], ["O", "2a", 0.1489, 0.7866, 0.0678], ["O", "2a", 0.3384, 0.2192, 0.4198], ["O", "2a", 0.4491, 0.2245, 0.1047], ["O", "2a", 0.4663, 0.2817, 0.6964]], "relaxed_in": "r²SCAN", "starting_structure": "a calculated one from the Materials Project"}, "values": {"filled_shells": {"Co 3d": {"electrons_per_atom": 7.2, "centre_eV": -1.99, "lower_mark_eV": -5.0, "upper_mark_eV": -0.1}, "I 5p": {"electrons_per_atom": 2.1, "centre_eV": -6.62, "lower_mark_eV": -7.9, "upper_mark_eV": -3.1}, "O 2p": {"electrons_per_atom": 4.8, "centre_eV": -4.08, "lower_mark_eV": -7.2, "upper_mark_eV": -2.1}}, "shares_within_0.3_eV_of_the_valence_band_top_percent": {"Co 3d": 88, "O 2p": 9, "I 5p": 2, "the rest": 1}, "shares_within_0.3_eV_of_the_conduction_band_bottom_percent": {"Co 3d": 84, "I 5p": 8, "O 2p": 5, "the rest": 3}, "shares_of_the_highest_filled_state_percent": {"Co 3d": 82, "O 2p": 15, "I 5p": 2, "the rest": 1}, "shares_of_the_lowest_empty_state_percent": {"Co 3d": 77, "I 5p": 13, "O 2p": 6, "the rest": 4}, "other_spins_edge_below_the_valence_band_top_eV": 0.73, "other_spins_edge_above_the_conduction_band_bottom_eV": 0.5, "top_and_bottom_have_opposite_spins": false}, "ground_state": {"method": "r²SCAN", "program": "our DFT code", "energy_above_hull_meV_per_atom": 17, "magnetic_order": "ferromagnetic"}, "notes_on_the_results": {"notes": ["The remaining notes are on the crystal's structure and ground state.", "Without a U, the gap in r²SCAN of a compound with moments on an open d shell can be several times too narrow."]}, "run_times": {"this_property": ["Our DFT code, r²SCAN single point with density of states (18 atoms, 75 k-points, 660-point k-mesh for the density of states, spin-polarised): 2.1 min on 16 vCPUs (AMD EPYC)."]}}